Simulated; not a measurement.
{"formula": "TaIrZn", "space_group": "Cmcm", "property": "orbital make-up of the electronic states", "method": {"name": "r²SCAN, with Löwdin's projections of the states", "program": "our DFT code", "known_error": "In our tests on 61 crystals, our DFT code and VASP agreed within 0.05 eV on a centre and 1 point on a share nine times in ten, but another choice of orbitals often changes a share by 10 to 60% of itself, and typically moves a centre by 0.1 eV, or by 0.3 for an early metal's d and 0.7 for a metal's p."}, "notes": ["Our DFT code projects the states on free atoms' orbitals, made orthogonal by Löwdin's method, and our own script averages over energy, so counts and shares are approximate.", "A shell's centre is the mean energy of the middle 80% of its filled states, over all its element's atoms, and its marks are the means around their 10% and 90% points. Its count includes its share of the bonds, so a formally empty shell has one too.", "In our tests against measurement (in arXiv:1505.05245 and arXiv:2007.11150), r²SCAN put the d states of Zn and Cd 1.6 to 3.2 eV too high.", "Energies are from the Fermi level, and states are counted down to −12 eV, or −17 for Ta 5d and Zn 3d. A shell may have gaps between its marks, so its centre is a mean and needn't be a level. Weight in a distant band can pull a mark far out, and the centre too.", "Densities of states are of both spins, and are converged to about 5%, except beside narrow peaks and in dips. Those at the Fermi level are averaged over about 0.1 eV, so beside a steep edge they take in its tail.", "The rest of the states lies in shells that aren't named, such as most elements' outer s, or in no orbital, as between the atoms. Most metals' empty p shells aren't projected on, so their neighbours' counts and shares take in part of that weight.", "These states are calculated without spin–orbit coupling, which would split Ir 5d and Ta 5d."], "values": {"filled_shells": {"Ta 5d": {"electrons_per_atom": 4.1, "centre_eV": -3.25, "lower_mark_eV": -6.2, "upper_mark_eV": -0.7}, "Ir 5d": {"electrons_per_atom": 8.0, "centre_eV": -3.82, "lower_mark_eV": -5.8, "upper_mark_eV": -2.0}, "Zn 3d": {"electrons_per_atom": 9.9, "centre_eV": -7.82, "lower_mark_eV": -8.3, "upper_mark_eV": -6.9}}, "states_at_the_fermi_level_per_eV_per_atom": 0.41, "mean_states_per_eV_per_atom_in_ranges_from_the_fermi_level": {"−1.5 to 0 eV": 0.42, "−0.3 to 0 eV": 0.43, "0 to 0.3 eV": 0.38, "0 to 1.5 eV": 0.6}, "shares_at_the_fermi_level_percent": {"Ta 5d": 51, "Ir 5d": 23, "Zn 3d": 1, "the rest": 25}, "states_at_the_fermi_level_per_eV_per_atom_of_its_element": {"Ta 5d": 0.63, "Ir 5d": 0.29, "Zn 3d": 0.01}}, "structure": {"cell": {"a": 4.249, "b": 8.738, "c": 5.064}, "sites": [["Ta", "4c", 0, 0.2885, 0.25], ["Ir", "4c", 0, 0.6101, 0.25], ["Zn", "4a", 0, 0, 0]], "relaxed_in": "r²SCAN", "starting_structure": "a calculated one, made by putting other elements into a structure from the Materials Project or the Crystallography Open Database and relaxing it with the learned potential PET-OMat"}, "ground_state": {"method": "r²SCAN", "program": "our DFT code", "energy_above_hull_meV_per_atom": 0, "magnetic_order": "none"}, "notes_on_the_results": {"notes": ["Within 1.5 eV of the Fermi level the density of states, per eV and atom and averaged over about 0.1 eV, is highest (1.30) at +1.45 eV. Within 1.5 eV of the Fermi level it is lowest (0.36) at −0.80 eV."]}, "run_times": {"this_property": ["Our DFT code, r²SCAN single point with density of states (6 atoms, 567 k-points, 3,757-point k-mesh for the density of states): 17 s on 16 vCPUs (AMD EPYC)."]}}